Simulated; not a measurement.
{"formula": "Ti3SeCl7", "space_group": "P3", "property": "orbital make-up of the electronic states", "method": {"name": "r²SCAN+U+rVV10 (U = 1.4 eV on Ti), with Löwdin's projections of the states", "program": "our DFT code", "known_error": "In our tests on eleven compounds of Cr to Ni, VASP's U, which acts on other orbitals than our DFT code's, gave the d states 1 to 9 points more of the valence edge, in one made the lowest empty state another band's, and moved the d states' centre up by up to 0.4 eV and the anion's p down by up to 0.6 in the five where those were compared, while another choice of orbitals often changes a share by 10 to 60% of itself."}, "notes": ["Our DFT code projects the states on free atoms' orbitals, made orthogonal by Löwdin's method, and our own script averages over energy, so counts and shares are approximate.", "A shell's centre is the mean energy of the middle 80% of its filled states, over all its element's atoms, and its marks are the means around their 10% and 90% points. Its count includes its share of the bonds, so a formally empty shell has one too.", "Energies are from the valence-band top, and states are counted down to −17 eV. A shell may have gaps between its marks, so its centre is a mean and needn't be a level. Weight in a distant band can pull a mark far out, and the centre too.", "The U lowers the filled states of the shell that it acts on and raises the empty ones, so these figures depend on its size.", "The shares of the highest filled and the lowest empty state are means over any states that are degenerate with them. Those within 0.3 eV can differ, since a flatter band nearby can outweigh that state.", "The rest of the states lies in shells that aren't named, such as most elements' outer s, or in no orbital, as between the atoms. Most metals' empty p shells aren't projected on, so their neighbours' counts and shares take in part of that weight.", "These states are calculated without spin–orbit coupling, which would split Se 4p.", "The remaining notes are on the crystal's structure and ground state.", "In our tests on five chlorides and bromides, the gap in r²SCAN with a U was up to 1.5 eV too narrow.", "r²SCAN+U+rVV10 can choose the wrong magnetic order, or give one to a crystal that really has none.", "A U can give moments to a compound with one d electron that really has none, as it does the metal SrVO₃, and VO₂, whose ions really pair.", "With a U, an order of the d orbitals can distort a crystal far more than it really does."], "caution": "The crystal's structure or ground state is in some doubt; see the notes after the results.", "values": {"filled_shells": {"Ti 3d": {"electrons_per_atom": 2.5, "centre_eV": -2.45, "lower_mark_eV": null, "upper_mark_eV": -0.1}, "Se 4p": {"electrons_per_atom": 4.6, "centre_eV": -1.87, "lower_mark_eV": -4.1, "upper_mark_eV": -0.9}, "Cl 3p": {"electrons_per_atom": 5.4, "centre_eV": -3.62, "lower_mark_eV": -4.9, "upper_mark_eV": -2.1}}, "shares_within_0.3_eV_of_the_valence_band_top_percent": {"Ti 3d": 76, "Se 4p": 12, "Cl 3p": 10, "the rest": 2}, "shares_within_0.3_eV_of_the_conduction_band_bottom_percent": {"Ti 3d": 89, "Cl 3p": 7, "Se 4p": 2, "the rest": 2}, "shares_of_the_highest_filled_state_percent": {"Ti 3d": 74, "Se 4p": 13, "Cl 3p": 12, "the rest": 1}, "shares_of_the_lowest_empty_state_percent": {"Ti 3d": 90, "Cl 3p": 6, "Se 4p": 2, "the rest": 2}, "other_spins_edge_below_the_valence_band_top_eV": 1.24, "other_spins_edge_above_the_conduction_band_bottom_eV": 0.36, "top_and_bottom_have_opposite_spins": false}, "structure": {"cell": {"a": 7.107, "c": 5.954}, "sites": [["Ti", "3d", 0.1595, 0.3195, 0], ["Se", "1a", 0, 0, 0.2667], ["Cl", "1b", "1/3", "2/3", 0.7569], ["Cl", "3d", 0.0112, 0.5022, 0.2188], ["Cl", "3d", 0.3246, 0.1701, 0.7636]], "relaxed_in": "r²SCAN+U+rVV10 (U = 1.4 eV on Ti)", "starting_structure": "a calculated one, made by putting other elements into a structure from the Materials Project or the Crystallography Open Database and relaxing it with the learned potential PET-OMat"}, "ground_state": {"method": "r²SCAN+U+rVV10", "program": "our DFT code", "energy_above_hull_meV_per_atom": 10, "magnetic_order": "ferromagnetic", "kind_of_order_is_decided_in_this_method": false}, "notes_on_the_results": {"notes": ["Part of Ti 3d lies far down, among the s bands, which pull its lower mark down to −7.2 eV, so that isn't given as a value.", "The remaining notes are on the crystal's structure and ground state.", "The crystal's relaxation began in space group P3m1 with 11 atoms in the primitive cell, and didn't keep that symmetry.", "The electrons with a U may settle in several states, and this is the lowest that a search found in this cell."]}, "run_times": {"this_property": ["Our DFT code, r²SCAN+U+rVV10 single point with density of states (22 atoms, 60 k-points, 400-point k-mesh for the density of states, spin-polarised): 11 min on 16 vCPUs (Intel Xeon)."]}}